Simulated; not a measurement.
{"material": "amorphous SiO₂/largely crystalline HfO₂ with an oxide layer of 50% Mg and 50% V, at 3.6×10¹⁴ cations/cm²", "family": "thinner and thicker dipole layers between amorphous silica and largely crystalline hafnia", "design": {"dopant": "V", "codopant": "Mg", "share": 50, "cations": 4}, "added_cations_1e14_per_cm2": {"Mg": 1.81, "V": 1.81}, "method": "Learned potentials made this structure. NEP89 quenched the two films, and PET-MAD relaxed them, and then, with every mass set to 25 u, melted the middle of the stack at 5000 K, held it at 3200 K for 4.5 ps, cooled it to 1400 K in 9 ps and then to 100 K, and relaxed it. r²SCAN at 500 eV (PAW, Γ point, dipole correction) then relaxed it for up to 12 steps, towards 0.12 eV/Å. Atoms tagged 0 stayed where the potentials put them, and those tagged 2 moved as one body. The undoped stacks' and crystalline oxides' values were calculated beforehand in the DFT code, with the same PAW files. A threshold shift is the vacuum step of a blank, which is the same stack with a layer of HfO₂, less this stack's. The blank's layer has as many cations as this one. What HSE06 adds to the blank is taken from a blank with eight. No cell was tested for whether bonds still join the silica to the hafnia.", "check_against_measurements": "At this dose the method failed its check. With La, Al and Y, mean shifts from the blank were 0.165 V off, where predicting no shift gives 0.166, though the three came out in the measured order. From the stack with no layer, which wasn't the check's zero, they were 0.05 V off. The measured values were interpolated or scaled from other doses, and the other elements and quantities are unchecked at this one. Measured with Mg alone, in other stacks: −0.2 V (Ritzenthaler et al., ICICDT 2015) and −0.5 V (Sato et al., VLSI Symposium 2008), both at unknown doses. No measured shift was compared for V.", "limits": "There is no silicon channel, gate metal or fixed charge, and the layer was put at the interface by hand. The potentials have no explicit long-range electrostatics. PET-MAD's energies favour large dipoles more than r²SCAN's do, so it probably exaggerates differences between layers. The slab's free faces can set its gap. The melt's height is fixed by an assumed volume for each oxide, which the added thickness mostly repeats.", "note": "This is one small glass. Its step scatters from glass to glass by 0.6 to 1.2 V, depending on the layer, so only the mean of many is a prediction. A state's shares are as the DFT code divides it among the atoms, and another division would give other shares.", "zero_of_the_shifts": "The blank only adds HfO₂ to HfO₂, which should shift nothing, yet its vacuum step lies 0.21 ± 0.05 V from that of the stack with no layer, for an unknown cause. So the zero of these shifts is unsure by about that much, and those from the blank were mostly more negative than the measured ones. This layer's mean shift is negative from the blank and positive from the stack with no layer, so the calculation doesn't show which way it moves a threshold.", "threshold_shift_of_all_cells_V": {"mean": -0.188, "standard_error": 0.069, "cells": 125, "mean_from_the_stack_with_no_layer": 0.022}, "r2SCAN": {"vacuum_step_hafnia_less_silica_eV": -1.126, "slab_gap_eV": 1.626, "highest_filled_state_shares": {"O": 0.95, "Si": 0.01, "Hf": 0.04, "V": 0.0, "Mg": 0.0}, "lowest_empty_state_shares": {"O": 0.25, "Si": 0.0, "Hf": 0.02, "V": 0.71, "Mg": 0.01}, "threshold_shift_V": -0.47, "largest_force_left_eV_per_angstrom": 0.091, "dopants": {"Mg": {"effective_coordination_number": 4.02, "oxygen_bond_angstrom": 2.056, "share_of_its_oxygens_on_Si": 0.78, "share_of_its_oxygens_on_Hf": 0.33}, "V": {"effective_coordination_number": 4.07, "oxygen_bond_angstrom": 1.741, "share_of_its_oxygens_on_Si": 0.44, "share_of_its_oxygens_on_Hf": 0.44}}, "Si_O_Si_bridges": 43, "oxygens_on_one_Si": 10, "O_O_bonds": 0}, "structure_from_the_learned_potentials": {"cell_angstrom": [10.5, 10.5, 28.0], "elements": "O O Si O O O O O O Si Si O Si Si Si O O O Si O O O Si O O O Si Si O O Si O O O Si O Si O O Si O O O O O Si O Si O Si Si O O Si Si Si O O O O O Si O O O O Si Si O O O O Hf O O Hf Hf O O Hf O O O Hf O O O O O O O O O Hf O O O Hf Hf O O Hf O Hf O O Hf O Hf O Hf O O O Hf O Hf Hf O O O O O Hf Hf O Hf Hf Hf Hf O O O O O O Hf O O O O Hf O O V O V O O O Mg O Mg O O", "tags": "01111011100000101111101111100001011011100010001001100011011011101101010121122121111122211211222211222111122221212111122222112112111111221122222211111111111", "positions_angstrom": [[4.499, 5.243, 8.173], [2.121, 2.388, 9.571], [5.474, 2.35, 10.88], [9.094, 7.43, 18.854], [2.574, 9.982, 14.678], [5.368, 9.921, 8.003], [9.306, 1.504, 11.963], [5.884, 3.187, 15.247], [9.765, 6.053, 11.243], [0.792, 3.009, 8.824], [7.914, 2.068, 6.549], [8.447, 5.785, 8.683], [2.76, 0.124, 5.809], [0.438, 2.083, 6.039], [8.376, 6.203, 10.296], [2.792, 8.955, 5.396], [2.422, 5.703, 13.05], [3.398, 7.968, 11.594], [1.667, 5.836, 14.485], [8.134, 7.855, 10.403], [2.075, 0.118, 11.282], [0.823, 3.657, 5.654], [4.132, 10.051, 14.281], [6.04, 1.146, 9.976], [7.347, 5.003, 17.095], [9.823, 3.828, 12.612], [2.409, 1.701, 11.003], [3.788, 9.513, 8.196], [1.086, 4.467, 8.105], [6.609, 2.054, 5.544], [2.963, 7.455, 6.226], [5.182, 6.62, 10.062], [4.731, 3.863, 5.919], [6.667, 2.376, 12.049], [4.656, 5.109, 9.749], [4.02, 1.155, 5.39], [3.681, 5.016, 12.406], [4.966, 6.078, 12.572], [3.52, 7.872, 17.403], [8.201, 5.135, 7.226], [9.337, 1.757, 5.796], [6.716, 5.608, 6.657], [1.362, 2.433, 12.01], [8.079, 3.522, 7.253], [2.84, 0.066, 7.428], [6.01, 0.874, 8.419], [5.516, 3.759, 10.103], [5.057, 2.26, 6.077], [9.622, 5.495, 6.455], [10.315, 2.706, 11.611], [7.797, 1.185, 12.396], [3.342, 8.028, 7.703], [1.396, 0.926, 5.349], [5.08, 5.308, 6.644], [4.886, 7.302, 11.493], [9.667, 5.408, 12.737], [7.493, 1.018, 7.74], [8.37, 8.244, 13.046], [4.398, 3.774, 13.095], [1.676, 6.366, 6.243], [3.396, 4.913, 10.786], [7.574, 8.663, 11.693], [10.177, 3.053, 10.008], [4.261, 6.503, 5.846], [3.774, 9.664, 9.806], [0.131, 5.964, 13.898], [0.707, 5.04, 6.593], [3.342, 9.586, 11.369], [0.707, 1.94, 7.621], [3.978, 1.933, 11.303], [5.08, 1.998, 7.69], [7.334, 5.325, 11.087], [9.053, 4.727, 21.112], [5.603, 10.24, 18.93], [1.962, 7.184, 15.294], [3.802, 2.141, 22.218], [7.302, 2.142, 22.22], [2.037, 2.366, 18.708], [5.551, 6.09, 22.593], [2.106, 8.932, 16.369], [2.019, 10.356, 19.036], [5.546, 7.488, 18.706], [3.663, 2.586, 16.762], [9.39, 8.792, 17.377], [0.298, 8.864, 20.836], [9.054, 3.285, 22.642], [3.801, 8.863, 20.833], [0.147, 5.01, 17.004], [9.019, 2.241, 18.807], [3.806, 6.142, 20.634], [7.349, 8.323, 17.33], [4.988, 8.991, 15.128], [7.296, 8.862, 20.835], [9.046, 9.976, 21.119], [7.3, 6.143, 20.634], [9.047, 0.842, 22.592], [2.067, 5.2, 18.864], [0.222, 6.218, 18.573], [5.549, 9.98, 21.122], [7.306, 3.613, 20.826], [2.051, 3.283, 22.636], [0.383, 1.063, 18.445], [0.28, 2.541, 16.94], [5.6, 3.829, 17.266], [9.05, 4.932, 19.019], [0.302, 6.144, 20.633], [5.554, 4.73, 21.111], [5.55, 0.845, 22.599], [0.298, 7.386, 22.222], [6.728, 7.088, 15.014], [3.8, 7.388, 22.222], [3.694, 10.306, 17.043], [9.046, 8.531, 22.647], [5.594, 5.002, 19.008], [9.082, 3.668, 17.406], [0.753, 7.856, 17.648], [7.298, 6.518, 18.515], [0.3, 2.14, 22.216], [2.049, 6.088, 22.589], [3.804, 3.612, 20.824], [2.05, 0.841, 22.589], [0.298, 0.893, 20.633], [4.882, 1.051, 14.622], [7.265, 1.076, 18.49], [7.296, 7.387, 22.223], [5.574, 2.287, 18.567], [1.97, 3.792, 17.165], [2.049, 9.975, 21.117], [5.355, 8.988, 17.184], [3.932, 6.296, 18.532], [4.003, 5.042, 17.005], [8.222, 5.521, 13.572], [8.98, 10.245, 18.821], [0.365, 10.201, 16.865], [3.807, 0.893, 20.635], [2.049, 8.53, 22.645], [3.685, 1.142, 18.471], [2.094, 4.378, 15.174], [7.297, 0.893, 20.636], [0.302, 3.613, 20.822], [5.547, 8.534, 22.651], [2.053, 4.727, 21.111], [9.05, 6.09, 22.591], [5.552, 3.287, 22.637], [6.506, 1.521, 15.314], [6.016, 8.336, 11.865], [8.194, 7.163, 14.437], [7.545, 2.376, 16.767], [6.567, 0.256, 16.552], [9.271, 7.738, 15.632], [3.855, 2.94, 14.768], [7.567, 10.279, 11.683], [6.537, 4.699, 12.711], [4.232, 10.1, 12.638], [7.643, 1.145, 14.05]]}, "structure_after_r2SCAN": {"cell_angstrom": [10.5, 10.5, 28.0], "elements": "O O Si O O O O O O Si Si O Si Si Si O O O Si O O O Si O O O Si Si O O Si O O O Si O Si O O Si O O O O O Si O Si O Si Si O O Si Si Si O O O O O Si O O O O Si Si O O O O Hf O O Hf Hf O O Hf O O O Hf O O O O O O O O O Hf O O O Hf Hf O O Hf O Hf O O Hf O Hf O Hf O O O Hf O Hf Hf O O O O O Hf Hf O Hf Hf Hf Hf O O O O O O Hf O O O O Hf O O V O V O O O Mg O Mg O O", "tags": "01111011100000101111101111100001011011100010001001100011011011101101010121122121111122211211222211222111122221212111122222112112111111221122222211111111111", "positions_angstrom": [[4.499, 5.243, 8.173], [2.112, 2.427, 9.58], [5.378, 2.393, 10.874], [8.88, 7.702, 18.753], [2.382, 10.196, 14.599], [5.368, 9.921, 8.003], [9.189, 1.608, 11.964], [5.694, 3.393, 15.166], [9.602, 6.162, 11.232], [0.792, 3.009, 8.824], [7.914, 2.068, 6.549], [8.447, 5.785, 8.683], [2.76, 0.124, 5.809], [0.438, 2.083, 6.039], [8.248, 6.289, 10.257], [2.792, 8.955, 5.396], [2.206, 5.85, 12.956], [3.229, 8.059, 11.569], [1.481, 6.035, 14.408], [7.978, 7.943, 10.323], [1.959, 0.187, 11.245], [0.823, 3.657, 5.654], [3.952, 10.229, 14.24], [5.974, 1.208, 9.964], [7.141, 5.255, 17.008], [9.743, 3.941, 12.567], [2.331, 1.764, 11.028], [3.788, 9.513, 8.196], [1.086, 4.467, 8.105], [6.609, 2.054, 5.544], [2.963, 7.455, 6.226], [5.001, 6.711, 10.026], [4.731, 3.863, 5.919], [6.558, 2.447, 12.041], [4.545, 5.173, 9.75], [4.02, 1.155, 5.39], [3.476, 5.137, 12.354], [4.777, 6.183, 12.529], [3.282, 8.131, 17.37], [8.201, 5.135, 7.226], [9.337, 1.757, 5.796], [6.716, 5.608, 6.657], [1.273, 2.503, 12.018], [8.079, 3.522, 7.253], [2.84, 0.066, 7.428], [6.01, 0.874, 8.419], [5.389, 3.827, 10.155], [5.057, 2.26, 6.077], [9.622, 5.495, 6.455], [10.226, 2.782, 11.6], [7.686, 1.263, 12.398], [3.342, 8.028, 7.703], [1.396, 0.926, 5.349], [5.08, 5.308, 6.644], [4.717, 7.404, 11.448], [9.492, 5.508, 12.714], [7.493, 1.018, 7.74], [8.188, 8.252, 12.972], [4.169, 3.891, 13.053], [1.676, 6.366, 6.243], [3.239, 4.998, 10.732], [7.419, 8.737, 11.627], [10.152, 3.071, 9.985], [4.261, 6.503, 5.846], [3.72, 9.728, 9.794], [-0.072, 6.128, 13.868], [0.707, 5.04, 6.593], [3.226, 9.669, 11.339], [0.707, 1.94, 7.621], [3.9, 1.961, 11.333], [5.08, 1.998, 7.69], [7.167, 5.453, 11.049], [8.84, 5.025, 21.032], [5.38, 10.528, 18.863], [1.785, 7.396, 15.193], [3.588, 2.439, 22.137], [7.088, 2.44, 22.139], [1.828, 2.637, 18.631], [5.337, 6.388, 22.512], [1.894, 9.164, 16.29], [1.801, 10.627, 18.95], [5.33, 7.742, 18.64], [3.47, 2.835, 16.701], [9.161, 9.05, 17.277], [0.084, 9.162, 20.756], [8.841, 3.583, 22.561], [3.588, 9.161, 20.753], [-0.05, 5.262, 16.929], [8.81, 2.528, 18.748], [3.592, 6.44, 20.554], [7.119, 8.582, 17.244], [4.779, 9.173, 15.119], [7.082, 9.16, 20.754], [8.833, 10.274, 21.039], [7.086, 6.441, 20.554], [8.834, 1.14, 22.512], [1.856, 5.475, 18.783], [0.004, 6.486, 18.487], [5.336, 10.278, 21.042], [7.093, 3.911, 20.746], [1.837, 3.581, 22.555], [0.166, 1.317, 18.354], [0.074, 2.786, 16.866], [5.387, 4.089, 17.179], [8.836, 5.218, 18.931], [0.088, 6.442, 20.552], [5.341, 5.028, 21.03], [5.337, 1.143, 22.518], [0.085, 7.684, 22.142], [6.5, 7.205, 14.916], [3.587, 7.686, 22.142], [3.472, 10.566, 16.97], [8.832, 8.829, 22.566], [5.391, 5.267, 18.921], [8.876, 3.922, 17.331], [0.526, 8.109, 17.537], [7.086, 6.779, 18.432], [0.086, 2.438, 22.136], [1.836, 6.386, 22.508], [3.59, 3.91, 20.744], [1.836, 1.139, 22.509], [0.084, 1.191, 20.552], [4.694, 1.236, 14.546], [7.061, 1.356, 18.418], [7.083, 7.685, 22.143], [5.383, 2.57, 18.486], [1.752, 4.049, 17.108], [1.836, 10.273, 21.037], [5.126, 9.237, 17.156], [3.721, 6.545, 18.455], [3.802, 5.305, 16.922], [8.043, 5.563, 13.557], [8.767, 10.52, 18.726], [0.144, 10.451, 16.772], [3.594, 1.191, 20.555], [1.836, 8.828, 22.565], [3.484, 1.411, 18.389], [1.904, 4.587, 15.114], [7.084, 1.191, 20.555], [0.088, 3.911, 20.742], [5.333, 8.832, 22.571], [1.84, 5.025, 21.03], [8.837, 6.388, 22.51], [5.339, 3.585, 22.557], [6.313, 1.734, 15.248], [5.85, 8.45, 11.772], [7.991, 7.236, 14.4], [7.383, 2.604, 16.675], [6.328, 0.516, 16.504], [9.03, 7.882, 15.593], [3.63, 3.089, 14.716], [7.469, 10.352, 11.682], [6.342, 4.799, 12.67], [4.105, 10.18, 12.614], [7.495, 1.242, 14.043]]}, "run_times": ["melt and quench of 2 cells with the learned potential PET-MAD, 64 runs (155 atoms): 1,816 to 5,618 s each on 4 vCPUs (AMD EPYC, Intel Xeon).", "r²SCAN relaxation, 128 runs (155 atoms): 90 to 798 s each on 16 vCPUs (AMD EPYC, Intel Xeon).", "HSE06 single point, 4 runs (155 atoms): 434 to 780 s each on 16 vCPUs (AMD EPYC)."]}